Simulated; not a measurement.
{"formula": "LaNi", "space_group": "Cmcm", "property": "relaxed structure and ground state", "method": {"name": "HSEsol", "program": "dft", "in_general": "The crystal is relaxed with density functional theory in a plane-wave PAW code, using HSEsol, a hybrid of PBEsol with a quarter of exact exchange at short range, with spin. DFT starts from a learned potential's guess (PET-MAD or PET-OMat) where that lies near the starting structure, and from the starting structure too where the guess goes far. A few collinear magnetic orders are tried wherever a moment survives, and the relaxation keeps the starting symmetry unless such an order lowers it. All this is at 0 K, for perfectly ordered crystals, without zero-point energy, spin–orbit coupling, a Hubbard U or long-range dispersion forces. Here r²SCAN relaxes each crystal first and searches its magnetic orders. HSEsol then relaxes it again on a coarser k-mesh, and its energy is corrected to the usual mesh by the change that r²SCAN shows between the two. In HSE06, where we tested it, that leaves an error of about 2 meV per atom in an insulator, and up to 20 in a metal. Where both functionals give a crystal no moments and a gap of over 0.15 eV, and r²SCAN shows that the coarser mesh displaces its structure, that is corrected in the same way.", "caveats": ["Elemental Ni's magnetic order and energy are in doubt, since its d orbitals have several states. In our tests in HSE06, a ferromagnet of lower symmetry lay 0.05 eV per atom below the cubic one that was compared.", "HSEsol keeps HSE06's screening length, which HSE06's authors chose partly by its agreement with 13 solids' measured band gaps."]}, "notes": ["HSEsol began from r²SCAN's result, and ran on a coarser k-mesh. Its energy is corrected to the usual mesh by the change that r²SCAN shows between the two, which in a metal leaves it uncertain by 5 to 20 meV per atom.", "Elemental Ni's magnetic order and energy are in doubt, since its d orbitals have several states. In our tests in HSE06, a ferromagnet of lower symmetry lay 0.05 eV per atom below the cubic one that was compared."], "values": {"volume_Å3_per_atom": 22.03, "density_g_per_cm3": 7.45, "formation_energy_eV_per_atom": -0.295, "band_gap_eV": 0.0, "magnetic_order": "none"}, "structure": {"cell": {"a": 3.748, "b": 10.906, "c": 4.313}, "sites": [["La", "4c", 0, 0.1316, 0.25], ["Ni", "4c", 0, 0.424, 0.25]], "relaxed_in": "HSEsol", "starting_structure": "a calculated one from the Materials Project", "before_relaxation": {"space_group": "Cmcm", "cell": {"a": 3.81, "b": 10.904, "c": 4.363}, "sites": [["La", "4c", 0, 0.1335, 0.25], ["Ni", "4c", 0, 0.4272, 0.25]]}}, "notes_on_the_results": {"notes": ["Relaxed LaNi: space group Cmcm, 4 atoms in the primitive cell, 22.03 Å³ per atom, 7.45 g/cm³", "Neighbours: La has 7 Ni (4 at 2.92, 2 at 2.94 and 1 at 3.19 Å) and 8 La (2 at 3.59, 2 at 3.75 and 4 at 3.85 Å). Ni has 2 Ni at 2.72 Å and 7 La (4 at 2.92, 2 at 2.94 and 1 at 3.19 Å).", "Formation energy: −0.295 eV per atom, from double hcp La (space group P6_3/mmc) and ferromagnetic fcc Ni (space group Fm-3m).", "Magnetism: no moments. No lower state with moments came from a search in r²SCAN, or from a start with high spins in HSEsol.", "r²SCAN had relaxed the crystal to 22.74 Å³ per atom.", "Band gap (HSEsol): none, so it is a metal."]}, "run_times": {"this_calculation": ["r²SCAN single point, 13 runs: from 6 s (4 atoms, 288 k-points) to 35 s (8 atoms, 192 k-points, spin-polarised, light settings) on 4 vCPUs, summing to 3.6 min.", "r²SCAN relaxation (4 atoms, 400 k-points, 7 steps): 10 s on 4 vCPUs (AMD EPYC 9R45).", "r²SCAN relaxation (4 atoms, 2,352 k-points, 6 steps): 36 s on 16 vCPUs (Intel Xeon).", "HSEsol single point, 3 runs (4 atoms, 288 k-points): from 89 s to 4.9 min (spin-polarised) on 16 vCPUs (Intel Xeon), summing to 9.0 min.", "HSEsol relaxation (4 atoms, 288 k-points, 6 steps): 3.6 min on 16 vCPUs (AMD EPYC).", "Together these used 3.8 vCPU-hours."]}}